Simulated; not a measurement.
{"formula": "CuSCN", "space_group": "Pbca", "property": "cell", "units": {"volume": "Å³ per atom", "a": "Å", "b": "Å", "c": "Å"}, "notes": ["A calculated cell leaves out zero-point and thermal expansion, unless its method names them.", "The starting structure is a calculated one from the Materials Project, with 32 atoms in the primitive cell.", "A method without structure_from relaxed the crystal itself. Its time sums all of its runs on this crystal, with any search of magnetic orders. A method with structure_from starts from that ground state, whose runs its time leaves out, and so does one with relaxed_again_from, which then relaxes the crystal by its own method. Runs on elements and free atoms, which many crystals share, are mostly left out too. Machines differ, so like runs' times can differ severalfold. K-points are counted before symmetry."], "calculated": {"the local density approximation": [{"method": "LDA", "program": "our DFT code", "values": {"volume": 15.03, "a": 6.375, "b": 10.833, "c": 6.967}, "vCPU_hours": 0.3, "longest_run": "Our DFT code, LDA single point (32 atoms, 90 k-points): 37 s on 4 vCPUs (AMD EPYC)"}], "GGAs": [{"method": "AM05", "program": "VASP 6.6.1", "values": {"volume": 16.04, "a": 6.582, "b": 10.916, "c": 7.145}}, {"method": "BLYP", "program": "our DFT code", "values": {"volume": 18.08, "a": 6.926, "b": 11.149, "c": 7.494}, "vCPU_hours": 0.24, "longest_run": "Our DFT code, BLYP single point (32 atoms, 24 k-points, spin-polarised): 36 s on 4 vCPUs (AMD EPYC)"}, {"method": "PBE", "program": "VASP 6.6.1", "values": {"volume": 16.81, "a": 6.71, "b": 11.026, "c": 7.27}}, {"method": "PBE", "program": "our DFT code", "values": {"volume": 16.79, "a": 6.707, "b": 11.027, "c": 7.266}, "vCPU_hours": 0.24, "longest_run": "Our DFT code, PBE single point (32 atoms, 90 k-points): 38 s on 4 vCPUs (AMD EPYC)"}, {"method": "PBEsol", "program": "our DFT code", "values": {"volume": 15.73, "a": 6.51, "b": 10.923, "c": 7.081}, "vCPU_hours": 0.27, "longest_run": "Our DFT code, PBEsol single point (32 atoms, 72 k-points): 40 s on 4 vCPUs (AMD EPYC)"}, {"method": "PBEsol", "program": "VASP 6.6.1", "values": {"volume": 15.78, "a": 6.519, "b": 10.922, "c": 7.092}}, {"method": "revPBE", "program": "our DFT code", "values": {"volume": 17.6, "a": 6.862, "b": 11.098, "c": 7.394}, "vCPU_hours": 0.25, "longest_run": "Our DFT code, revPBE single point (32 atoms, 24 k-points, spin-polarised): 36 s on 4 vCPUs (AMD EPYC)"}, {"method": "RPBE", "program": "our DFT code", "values": {"volume": 17.89, "a": 6.915, "b": 11.133, "c": 7.436}, "vCPU_hours": 0.24, "longest_run": "Our DFT code, RPBE single point (32 atoms, 72 k-points): 37 s on 4 vCPUs (AMD EPYC)"}], "GGAs with dispersion forces": [{"method": "BEEF-vdW", "program": "VASP 6.6.1", "values": {"volume": 17.39, "a": 6.836, "b": 11.094, "c": 7.336}}, {"method": "optB86b-vdW", "program": "VASP 6.6.1", "values": {"volume": 16.12, "a": 6.575, "b": 11.014, "c": 7.125}}, {"method": "optB88-vdW", "program": "VASP 6.6.1", "values": {"volume": 16.45, "a": 6.632, "b": 11.052, "c": 7.179}}, {"method": "PBE+D3", "program": "our DFT code", "values": {"volume": 15.92, "a": 6.541, "b": 10.997, "c": 7.085}, "vCPU_hours": 0.26, "longest_run": "Our DFT code, PBE+D3 single point (32 atoms, 72 k-points): 39 s on 4 vCPUs (AMD EPYC)"}, {"method": "rev-vdW-DF2", "program": "VASP 6.6.1", "values": {"volume": 16.22, "a": 6.59, "b": 11.021, "c": 7.148}}, {"method": "revPBE+D3", "program": "our DFT code", "values": {"volume": 15.62, "a": 6.475, "b": 10.975, "c": 7.036}, "vCPU_hours": 0.3, "longest_run": "Our DFT code, revPBE+D3 single point with band energies (32 atoms, 24 k-points, bands at 18 k-points): 39 s on 4 vCPUs (AMD EPYC)"}, {"method": "rVV10", "program": "VASP 6.6.1", "values": {"volume": 16.62, "a": 6.646, "b": 11.093, "c": 7.214}}, {"method": "vdW-DF-cx", "program": "VASP 6.6.1", "values": {"volume": 15.93, "a": 6.543, "b": 10.984, "c": 7.093}}, {"method": "vdW-DF2", "program": "VASP 6.6.1", "values": {"volume": 18.11, "a": 6.889, "b": 11.224, "c": 7.497}}, {"method": "vdW-DF3-opt2", "program": "VASP 6.6.1", "values": {"volume": 16.1, "a": 6.566, "b": 11.004, "c": 7.129}}], "meta-GGAs": [{"method": "LAK", "program": "VASP 6.6.1", "values": {"volume": 16.86, "a": 6.69, "b": 11.057, "c": 7.294}}, {"method": "MS2", "program": "VASP 6.6.1", "values": {"volume": 16.21, "a": 6.586, "b": 10.95, "c": 7.192}}, {"method": "OFR2", "program": "VASP 6.6.1", "values": {"volume": 15.86, "a": 6.523, "b": 10.942, "c": 7.112}}, {"method": "revTPSS", "program": "VASP 6.6.1", "values": {"volume": 16.36, "a": 6.609, "b": 11.033, "c": 7.18}}, {"method": "r²SCAN", "program": "our DFT code", "values": {"volume": 16.12, "a": 6.581, "b": 10.969, "c": 7.146}, "vCPU_hours": 0.29, "longest_run": "Our DFT code, r²SCAN single point with band energies (32 atoms, 24 k-points, bands at 45 k-points): 14 s on 16 vCPUs (AMD EPYC)"}, {"method": "r²SCAN", "program": "VASP 6.6.1", "values": {"volume": 16.05, "a": 6.573, "b": 10.957, "c": 7.131}}, {"method": "r²SCAN", "program": "ABINIT 10.8.3", "values": {"volume": 16.25, "a": 6.618, "b": 10.965, "c": 7.164}}, {"method": "r²SCAN+D3", "program": "our DFT code", "values": {"volume": 15.77, "a": 6.519, "b": 10.953, "c": 7.069}, "vCPU_hours": 0.27, "longest_run": "Our DFT code, r²SCAN+D3 single point with band energies (32 atoms, 24 k-points, bands at 15 k-points): 13 s on 16 vCPUs (AMD EPYC)"}, {"method": "r²SCAN+D4", "program": "our DFT code", "values": {"volume": 15.84, "a": 6.531, "b": 10.952, "c": 7.085}, "vCPU_hours": 0.31, "longest_run": "Our DFT code, r²SCAN+D4 single point with band energies (32 atoms, 24 k-points, bands at 45 k-points): 19 s on 16 vCPUs (AMD EPYC)"}, {"method": "r²SCAN+rVV10", "program": "our DFT code", "values": {"volume": 15.79, "a": 6.518, "b": 10.964, "c": 7.071}, "vCPU_hours": 0.26, "longest_run": "Our DFT code, r²SCAN+rVV10 single point with band energies (32 atoms, 24 k-points, bands at 15 k-points): 12 s on 16 vCPUs (AMD EPYC)"}, {"method": "r²SCAN-L", "program": "VASP 6.6.1", "values": {"volume": 16.28, "a": 6.589, "b": 11.004, "c": 7.186}}, {"method": "SCAN", "program": "VASP 6.6.1", "values": {"volume": 15.96, "a": 6.553, "b": 10.934, "c": 7.127}}], "hybrid functionals": [{"method": "B3LYP", "program": "our DFT code", "values": {"volume": 17.97, "a": 6.914, "b": 11.099, "c": 7.494}, "vCPU_hours": 0.95, "longest_run": "Our DFT code, B3LYP relaxation (32 atoms, 12 k-points, 7 steps): 2.0 min on 16 vCPUs (AMD EPYC)"}, {"method": "HSE06", "program": "our DFT code", "values": {"volume": 17.01, "a": 6.749, "b": 11.008, "c": 7.326}, "vCPU_hours": 0.78, "longest_run": "Our DFT code, HSE06 relaxation (32 atoms, 12 k-points, 6 steps): 84 s on 16 vCPUs (AMD EPYC)"}, {"method": "HSE06+D3", "program": "our DFT code", "values": {"volume": 16.1, "a": 6.585, "b": 10.958, "c": 7.139}, "vCPU_hours": 1.2, "longest_run": "Our DFT code, HSE06+D3 relaxation (32 atoms, 18 k-points, 6 steps): 78 s on 16 vCPUs (AMD EPYC)"}, {"method": "HSEsol", "program": "our DFT code", "values": {"volume": 16.16, "a": 6.592, "b": 10.923, "c": 7.181}, "vCPU_hours": 2.5, "longest_run": "Our DFT code, HSEsol relaxation (32 atoms, 12 k-points, 5 steps): 5.0 min on 16 vCPUs (AMD EPYC)"}, {"method": "PBE0", "program": "our DFT code", "values": {"volume": 16.97, "a": 6.744, "b": 11.006, "c": 7.317}, "vCPU_hours": 1.2, "longest_run": "Our DFT code, PBE0 single point with band energies (32 atoms, 18 k-points, bands at 1 k-point): 1.7 min on 16 vCPUs (AMD EPYC)"}, {"method": "r²SCAN0", "program": "our DFT code", "values": {"volume": 16.55, "a": 6.66, "b": 10.975, "c": 7.246}, "vCPU_hours": 1.4, "longest_run": "Our DFT code, r²SCAN0 relaxation (32 atoms, 12 k-points, 6 steps): 1.9 min on 16 vCPUs (AMD EPYC)"}, {"method": "r²SCANh", "program": "our DFT code", "values": {"volume": 16.29, "a": 6.613, "b": 10.973, "c": 7.183}, "vCPU_hours": 0.87, "longest_run": "Our DFT code, r²SCANh relaxation (32 atoms, 12 k-points, 5 steps): 69 s on 16 vCPUs (AMD EPYC)"}]}}